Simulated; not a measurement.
{"formula": "Sr4GeTe5", "space_group": "I4", "property": "dielectric response", "method": {"name": "r²SCAN perturbation theory for the field, and r²SCAN+rVV10 finite displacements for the vibrations, at 0 K", "program": "dft", "known_error": "In our tests against measurements, in r²SCAN, electronic permittivities of main-group and closed-shell compounds were typically 4% too high (65 crystals), and static ones from 20 to 40 were 16% off (20, mostly measured at room temperature)."}, "notes": ["The indices and the reflectance, at normal incidence, hold well below the gap and above the vibrations, and the polarisability is by Clausius and Mossotti's relation. A single permittivity is a mean over directions, and the single index and the reflectance follow from the mean electronic permittivity. The principal indices are listed lowest first, and the birefringence is their spread.", "Tensors have x along a and y in the plane of a and b, and a Born tensor is that of the atom at its site's listed position, with a row for each direction of the field. An element's sites are numbered in the structure's order.", "The listed frequencies are harmonic, at Γ and transverse, with each degenerate set given once. Stability away from Γ wasn't calculated.", "The static permittivity is for a cell that keeps its shape, so it leaves out any part from a piezoelectric strain.", "The values leave out spin–orbit coupling.", "The remaining notes are on the crystal's structure and ground state.", "The gap in r²SCAN+rVV10 is typically 20 to 30% too narrow, by our tests.", "With spin–orbit coupling a gap in r²SCAN+rVV10 is usually too narrow, so it needn't be nearer the real one than the gap without."], "values": {"static_permittivity": 31.5, "electronic_permittivity": 6.74, "ionic_permittivity": 24.8, "refractive_index": 2.6, "principal_refractive_indices": [2.503, 2.642, 2.642], "birefringence": 0.138, "reflectance_below_the_gap": 0.197, "electronic_polarisability_Å3_per_formula_unit": 55.7, "static_permittivity_tensor": [[41.9, 0, 0], [0, 41.9, 0], [0, 0, 10.8]], "electronic_permittivity_tensor": [[6.98, 0, 0], [0, 6.98, 0], [0, 0, 6.27]], "born_charges_e": [{"site": "Sr", "mean": 2.37, "tensor": [[2.66, 0.1, -0.02], [0.07, 2.09, -0.02], [-0.1, -0.35, 2.35]]}, {"site": "Ge", "mean": 3.3, "tensor": [[3.92, -0.03, 0], [0.03, 3.92, 0], [0, 0, 2.08]]}, {"site": "Te1", "mean": -2.16, "tensor": [[-1.94, 0.08, 0], [-0.08, -1.94, 0], [0, 0, -2.61]]}, {"site": "Te2", "mean": -2.65, "tensor": [[-2.46, -0.34, -0.07], [-0.28, -3.28, -0.14], [-0.1, -0.23, -2.21]]}], "infrared_active_frequencies_cm-1": [39, 54, 57, 77, 80, 84, 93, 110, 120, 129, 133, 135, 140, 157], "permittivity_that_each_adds": [20.2, 0.18, 0.26, 0.0, 0.52, 0.02, 0.38, 0.0, 0.92, 0.94, 0.09, 0.17, 0.91, 0.2], "other_optical_frequencies_cm-1": [57, 76, 85, 121, 131, 134], "highest_polar_longitudinal_frequency_cm-1": 176}, "structure": {"cell": {"a": 10.361, "c": 6.616}, "sites": [["Sr", "8c", 0.0971, 0.301, 0], ["Ge", "2a", 0, 0, 0.4568], ["Te", "2a", 0, 0, 0.0395], ["Te", "8c", 0.0957, 0.2864, 0.4991]], "relaxed_in": "r²SCAN+rVV10", "starting_structure": "a calculated one from the Alexandria database"}, "ground_state": {"method": "r²SCAN+rVV10", "program": "dft", "energy_above_hull_meV_per_atom": 57, "magnetic_order": "none"}, "notes_on_the_results": {"notes": ["Of the 24.8 that the ions add to the mean permittivity, 20.2 comes from the vibration at 39 cm⁻¹ (kinetic energy 60% Ge and 33% Te). The polar vibrations' mean frequency, weighted by what each adds and taken over inverse squares, is 43 cm⁻¹.", "The lowest optical vibration's kinetic energy is 60% Ge and 33% Te, and the highest one's 66% Ge and 27% Te."]}, "run_times": {"this_property": ["r²SCAN+rVV10 finite-difference Γ-point phonons with their ground state (10 atoms, 45 k-points): 50 s on 16 vCPUs (AMD EPYC).", "r²SCAN DFPT permittivity and Born charges with their ground state (10 atoms, 45 k-points, 6×6×6 k-mesh for the density and further k-points of its own for the field's response): 51 s on 16 vCPUs (AMD EPYC).", "Together these used 27 vCPU-minutes."]}}